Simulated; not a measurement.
{"formula": "BaCu2GeSeS3", "space_group": "P1", "property": "Seebeck coefficient against doping and temperature", "of": {"carriers": "holes"}, "method": {"name": "Boltzmann equation at a constant relaxation time, on r²SCAN's bands with spin–orbit coupling", "program": "The DFT code and BoltzTraP2 26.3.1", "known_error": "In our tests on 18 doped crystals with gaps under 1 eV in r²SCAN, it missed 76 measured coefficients by 24 μV/K in the median, and nine in ten by under 100."}, "notes": ["BoltzTraP2 interpolated the bands from 271 k-points that symmetry leaves distinct, and misses further points near the edges by about 1 meV.", "Each mass is that of one parabolic band with as many holes and the same conductivity or Seebeck coefficient. Those are of the holes alone, and count the undoped crystal's own among them.", "The values without an axis are for grains of all orientations side by side. In so low a symmetry the axes are the conductivity's principal ones, which are found anew at each doping and temperature.", "While one sign of carrier conducts, the coefficient depends on how the relaxation time changes with energy, and not on its length. The second set of values has scattering in proportion to the density of states, which in doped crystals missed measurements by more, nearly always falling short, and sometimes had the wrong sign.", "The highest power factor is sought among the dopings of 10¹⁷ to 10²¹ per cm³ that give the coefficient the carriers' own sign, and leave the Fermi level within 0.5 eV of the gap.", "Doping only moves the Fermi level in the static crystal's bands, which is crude at 10²¹ per cm³. Phonon drag and polarons are left out, and whether the crystal can be so doped or so heated isn't calculated.", "The remaining notes are on the crystal's structure and ground state.", "r²SCAN puts Cu's and Ag's filled d levels too high, so such a compound's gap is typically 0.6 to 1.1 eV too narrow, and can close."], "caution": "Some of these results are doubtful; see the notes after them.", "structure": {"cell": {"a": 6.283, "b": 6.287, "c": 6.332, "alpha": 60.86, "beta": 80.69, "gamma": 61.14}, "sites": [["Ba", "1a", 0, 0, 0], ["Cu", "1a", 0.3333, 0.4901, 0.6599], ["Cu", "1a", 0.6691, 0.4962, 0.3522], ["Ge", "1a", 0.5043, 0.9819, 0.513], ["Se", "1a", 0.4884, 0.3818, 0.1643], ["S", "1a", 0.1747, 0.9377, 0.5024], ["S", "1a", 0.5076, 0.0394, 0.8345], ["S", "1a", 0.8398, 0.6135, 0.5195]], "relaxed_in": "r²SCAN", "starting_structure": "a calculated one from the Open Quantum Materials Database"}, "values": {"net_doping_per_cm3": [1e+18, 1e+19, 1e+20, 1e+21], "seebeck_coefficient_microvolt_per_K": {"300 K": [449, 256, 95, 23], "600 K": [541, 345, 163, 46], "900 K": [383, 397, 211, 67]}, "seebeck_coefficient_with_scattering_by_density_of_states_microvolt_per_K": {"300 K": [396, 206, 58, -3], "600 K": [484, 289, 111, -4], "900 K": [202, 333, 151, 4]}, "seebeck_coefficient_by_axis_microvolt_per_K": {"best conducting": {"300 K": [450, 256, 95, 20], "600 K": [541, 345, 162, 40], "900 K": [463, 396, 207, 60]}, "second": {"300 K": [446, 252, 92, 24], "600 K": [537, 341, 160, 49], "900 K": [340, 394, 209, 72]}, "third": {"300 K": [454, 260, 100, 26], "600 K": [549, 353, 171, 52], "900 K": [295, 405, 221, 75]}}, "conductivity_over_relaxation_time_1e18_per_ohm_m_s": {"300 K": [0.04, 0.39, 3.7, 24], "600 K": [0.036, 0.36, 3.4, 23], "900 K": [0.044, 0.33, 3.1, 21]}, "conductivity_over_relaxation_time_by_axis_1e18_per_ohm_m_s": {"best conducting": {"300 K": [0.056, 0.56, 5.2, 32], "600 K": [0.052, 0.51, 4.8, 30], "900 K": [0.057, 0.46, 4.3, 28]}, "second": {"300 K": [0.039, 0.39, 3.5, 21], "600 K": [0.035, 0.34, 3.2, 20], "900 K": [0.042, 0.3, 2.9, 19]}, "third": {"300 K": [0.024, 0.24, 2.3, 18], "600 K": [0.023, 0.23, 2.2, 17], "900 K": [0.031, 0.21, 2.1, 15]}}, "undoped_seebeck_coefficient_microvolt_per_K": {"600 K": -166, "900 K": -126}, "undoped_seebeck_coefficient_with_scattering_by_density_of_states_microvolt_per_K": {"600 K": -394, "900 K": -288}, "undoped_seebeck_coefficient_by_axis_microvolt_per_K": {"best conducting": {"600 K": -215, "900 K": -159}, "second": {"600 K": -5, "900 K": -30}, "third": {"600 K": -283, "900 K": -190}}, "undoped_conductivity_over_relaxation_time_1e18_per_ohm_m_s": {"600 K": 0.0014, "900 K": 0.033}, "undoped_conductivity_over_relaxation_time_by_axis_1e18_per_ohm_m_s": {"best conducting": {"600 K": 0.0016, "900 K": 0.037}, "second": {"600 K": 0.0014, "900 K": 0.032}, "third": {"600 K": 0.0012, "900 K": 0.029}}, "undoped_carriers_of_each_sign_per_cm3": {"600 K": 1.5e+16, "900 K": 3.8e+17}, "fermi_level_below_the_valence_band_top_eV": {"300 K": [-0.07, -0.01, 0.1, 0.39], "600 K": [-0.2, -0.08, 0.07, 0.38], "900 K": [-0.34, -0.17, 0.03, 0.35]}, "conductivity_mass_in_electron_masses": {"300 K": [0.71, 0.71, 0.77, 1.2], "600 K": [0.78, 0.78, 0.83, 1.2], "900 K": [0.87, 0.87, 0.91, 1.4]}, "seebeck_mass_in_electron_masses": {"300 K": [0.71, 0.71, 0.73, 0.76], "600 K": [0.73, 0.73, 0.74, 0.77], "900 K": [0.75, 0.75, 0.76, 0.77]}, "highest_power_factor_over_relaxation_time_1e10_W_per_m_K2_s": {"300 K": 3.5, "600 K": 9.2, "900 K": 15}, "doping_at_that_power_factor_per_cm3": {"300 K": 5e+19, "600 K": 1e+20, "900 K": 2e+20}, "seebeck_coefficient_at_that_power_factor_microvolt_per_K": {"300 K": 136, "600 K": 145, "900 K": 152}, "gap_of_these_bands_eV": 0.8}, "ground_state": {"method": "r²SCAN", "program": "dft", "energy_above_hull_meV_per_atom": 49, "magnetic_order": "none"}, "notes_on_the_results": {"notes": ["The undoped crystal's own electrons and holes change the coefficient by 10 μV/K or more up to 10¹⁸ per cm³ at 900 K, and the second set's often at heavier doping and lower temperature too. Those values hang on the gap, and on giving electrons and holes the same relaxation time. r²SCAN usually makes a gap too narrow. HSE06 gives these bands a gap of 1.60 eV.", "The bands have a gap of 0.80 eV, against a gap of 0.80 eV without spin–orbit coupling.", "Within 0.3 eV of their top, the valence bands have maxima at the zone-boundary point k = (0.5, 0, −0.5) (one valley). Here k is in the reciprocal axes of the conventional cell. Valleys with a barrier of under 15 meV between them count as one.", "The undoped values hang on the gap, and the coefficient above all on the assumption that electrons and holes have the same relaxation time. At 600 K they hold only for a perfect crystal, since a real one's defects can outnumber so few carriers. At 300 K the gap is too wide for the sums to give them."]}, "run_times": {"this_property": ["r²SCAN+SOC single point with band energies, 3 runs (8 atoms, 120 k-points): from 23 s (bands at 81 k-points) to 43 s (bands at 106 k-points) on 16 vCPUs (AMD EPYC), summing to 1.7 min.", "BoltzTraP2, band interpolation and Boltzmann transport (8 atoms, 6 bands, 271 irreducible k-points): 8 s on 4 vCPUs (AMD EPYC).", "BoltzTraP2, band interpolation and search for valleys (8 atoms, 6 bands, 271 irreducible k-points): 5 s on 4 vCPUs (AMD EPYC).", "Together these used 29 vCPU-minutes."]}}